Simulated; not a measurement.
{"formula": "AgInO(SeO4)", "space_group": "C2/c", "property": "electronic permittivity and Born charges", "method": {"name": "HSE06 perturbation theory, with the ions held, on the structure from r²SCAN", "program": "dft", "known_error": "In our tests of HSE06 on 19 crystals without moments, the electronic permittivity was typically 2% from the measured one, and at worst 35% too low."}, "notes": ["The indices and the reflectance, at normal incidence, hold well below the gap and above the vibrations, and the polarisability is by Clausius and Mossotti's relation. A single permittivity is a mean over directions, and the single index and the reflectance follow from the mean electronic permittivity. The principal indices are listed lowest first, and the birefringence is their spread.", "Tensors have x along a and y in the plane of a and b, and a Born tensor is that of the atom at its site's listed position, with a row for each direction of the field. An element's sites are numbered in the structure's order.", "The remaining notes are on the crystal's structure and ground state.", "r²SCAN puts Cu's and Ag's filled d levels too high, so such a compound's gap is typically 0.8 to 1.5 eV too narrow, and can close."], "caution": "Some of these results are doubtful; see the notes after them.", "structure": {"cell": {"a": 7.292, "b": 9.23, "c": 7.339, "beta": 114.29}, "sites": [["Ag", "4e", 0, 0.3261, 0.25], ["In", "4a", 0, 0, 0], ["Se", "4e", 0, 0.6719, 0.25], ["O", "4e", 0, 0.0844, 0.25], ["O", "8f", 0.1031, 0.2256, 0.6331], ["O", "8f", 0.1683, 0.436, 0.9147]], "relaxed_in": "r²SCAN", "starting_structure": "a calculated one from the Alexandria database"}, "values": {"electronic_permittivity": 3.44, "refractive_index": 1.85, "principal_refractive_indices": [1.813, 1.862, 1.888], "birefringence": 0.074, "reflectance_below_the_gap": 0.09, "electronic_polarisability_Å3_per_formula_unit": 12.1, "electronic_permittivity_tensor": [[3.31, 0, -0.06], [0, 3.56, 0], [-0.06, 0, 3.44]], "born_charges_e": [{"site": "Ag", "mean": 1.33, "tensor": [[1.16, 0, -0.02], [0, 1.66, 0], [-0.03, 0, 1.16]]}, {"site": "In", "mean": 3.48, "tensor": [[3.34, 0.35, -0.23], [0.32, 3.49, -0.08], [0.32, 0.09, 3.6]]}, {"site": "Se", "mean": 3.52, "tensor": [[3.35, 0, 0.18], [0, 3.86, 0], [-0.55, 0, 3.37]]}, {"site": "O1", "mean": -1.83, "tensor": [[-1.45, 0, 0.49], [0, -1.77, 0], [0.38, 0, -2.28]]}, {"site": "O2", "mean": -1.63, "tensor": [[-1.46, 0.43, 0.35], [0.38, -1.95, -0.56], [0.38, -0.47, -1.49]]}, {"site": "O3", "mean": -1.62, "tensor": [[-1.74, -0.45, -0.55], [-0.41, -1.67, -0.33], [-0.44, -0.34, -1.43]]}]}, "ground_state": {"method": "r²SCAN", "program": "dft", "energy_above_hull_meV_per_atom": 47, "magnetic_order": "none"}, "notes_on_the_results": {"notes": ["Where the gap without exact exchange is narrow or closed, as it is here, HSE06's electronic permittivity can be far off.", "The structure's stability wasn't tested in HSE06. In r²SCAN a vibration at Γ is imaginary, at 39i cm⁻¹."]}, "run_times": {"this_property": ["HSE06 single point (16 atoms, 36 k-points): 26 s on 16 vCPUs (Intel Xeon).", "HSE06 DFPT permittivity and Born charges with their ground state (16 atoms, 36 k-points, further k-points of its own for the field's response): 3.6 min on 16 vCPUs (Intel Xeon).", "Together these used 65 vCPU-minutes."]}}